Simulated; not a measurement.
{"formula": "C12H36Br2P4Tc", "space_group": "I-42m", "property": "magnetic ground state among collinear orders", "method": {"name": "r²SCAN+rVV10", "program": "dft", "known_error": "On insulators without a U in our tests, it told rightly whether a magnet has a net moment or is an antiferromagnet in 124 of 135, missed measured ordered moments by 0.4 μB on average, and gave an order to 9 of 22 that really have none. Its competing phases and elements may have used any of our builds. Put on one zero, their energies agreed within 0.13 meV per atom in nine of ten, but about one magnetic run in fifty ended in another state."}, "notes": ["The moments are spins alone, and a site's is that within a sphere whose radius is about 0.4 of its atom's shortest bond.", "Without a U, the gap in r²SCAN+rVV10 of a compound with moments on an open d shell can be several times too narrow."], "caution": "Some of these results are doubtful; see the notes after them.", "values": {"magnetic_order": "ferromagnetic", "kind_of_order_is_decided_in_this_method": false, "net_moment_μB_per_formula_unit": 1.0, "magnetisation_T": 0.022, "site_moments_μB": {"Tc": 0.65, "Br": 0.03}, "list_of_orders_from_another_structure_or_filling": [{"order": "spins opposed in half of the Tc–Tc pairs at 8.92 Å", "energy_meV_per_magnetic_atom": -133}, {"order": "parallel spins", "energy_meV_per_magnetic_atom": 0}, {"order": "spins opposed in all of the Tc–Tc pairs at 8.92 Å", "energy_meV_per_magnetic_atom": 9.4}, {"order": "no moments", "energy_meV_per_magnetic_atom": 222}]}, "structure": {"cell": {"a": 9.357, "c": 11.961}, "sites": [["Tc", "2a", 0, 0, 0], ["C", "8i", 0.2338, 0.2338, 0.4138], ["C", "16j", 0.1262, 0.3347, 0.1164], ["P", "8i", 0.1795, 0.1795, 0.0326], ["H", "8i", 0.1549, 0.1549, 0.441], ["H", "16j", 0.05, 0.4007, 0.0714], ["H", "16j", 0.0754, 0.2966, 0.1928], ["H", "16j", 0.1008, 0.2803, 0.6377], ["H", "16j", 0.1859, 0.3187, 0.8621], ["Br", "4e", 0, 0, 0.2187]], "relaxed_in": "r²SCAN+rVV10", "starting_structure": "a calculated one from the Materials Project"}, "ground_state": {"method": "r²SCAN+rVV10", "program": "dft", "energy_above_hull_meV_per_atom": 39}, "notes_on_the_results": {"notes": ["By their coarse meshes of k-points, the list's energies can be several meV off.", "The magnetic order is undecided, since the lowest states are too close to rank with confidence. One of them has opposed spins and no net moment, and the values are for another.", "This is the lowest state found from seven collinear starts. The list's distances and energies, per Tc, are from rougher runs with fewer k-points, on the structure to which parallel spins first relaxed. With the two compared states relaxed and with the full k-points, the best other state lies 0.2 meV per Tc higher. In the list, the states at 0, +9.4 and +222 are metals.", "Parallel spins gain 201 meV per Tc by a distortion that changes the crystal's symmetry, to which an opposed order led, and the comparison allows for that.", "A distortion to a lower symmetry strains the crystal by up to 1.2% and shifts atoms by up to 0.09 Å, which is averaged out in the structure that is given.", "The list is from before parallel spins gained 201 meV per Tc, so its differences hold much of that gain, and aren't couplings of the spins."]}}